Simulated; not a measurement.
{"formula": "NaV3Cl8", "space_group": "R-3m", "property": "magnetic ground state among collinear orders", "method": {"name": "r²SCAN+U+rVV10 (U = 1 eV on V)", "program": "dft", "known_error": "On oxides and halides with a U in our tests, it told rightly whether a magnet has a net moment or is an antiferromagnet in 158 of 184, missed measured ordered moments by 0.3 μB on average, and gave an order to 10 of 11 that really have none. Its competing phases and elements may have used any of our builds. Put on one zero, their energies agreed within 0.13 meV per atom in nine of ten, but about one magnetic run in fifty ended in another state."}, "notes": ["The moments are spins alone, and a site's is that within a sphere whose radius is about 0.4 of its atom's shortest bond.", "The polarisation is averaged over about 0.1 eV."], "caution": "Some of these results are doubtful; see the notes after them.", "values": {"magnetic_order": "ferromagnetic", "kind_of_order_is_decided_in_this_method": false, "net_moment_μB_per_formula_unit": 8.0, "magnetisation_T": 0.35, "site_moments_μB": {"V": 2.28}, "spin_polarisation_at_fermi_level_percent": 100, "whole_band_gap_of_the_insulating_spin_eV": 5.04, "list_of_orders": [{"order": "parallel spins", "energy_meV_per_magnetic_atom": 0}, {"order": "spins opposed in none of the V–V pairs at 3.67 Å, all at 6.10 Å and none at 6.36 Å", "energy_meV_per_magnetic_atom": 1.7}, {"order": "spins opposed in 1/3 of the V–V pairs at 3.67 Å, 1/3 at 6.10 Å and 2/3 at 6.36 Å", "energy_meV_per_magnetic_atom": 14.2}, {"order": "spins opposed in 1/3 of the V–V pairs at 3.67 Å, 1/6 at 6.10 Å and 2/3 at 6.36 Å", "energy_meV_per_magnetic_atom": 16.2}]}, "structure": {"cell": {"a": 7.345, "c": 17.17}, "sites": [["Na", "3a", 0, 0, 0], ["V", "9e", 0.5, 0, 0], ["Cl", "6c", 0, 0, 0.2533], ["Cl", "18h", 0.1541, 0.8459, 0.5888]], "relaxed_in": "r²SCAN+U+rVV10 (U = 1 eV on V)", "starting_structure": "a calculated one from the Alexandria database"}, "ground_state": {"method": "r²SCAN+U+rVV10", "program": "dft", "energy_above_hull_meV_per_atom": 17}, "notes_on_the_results": {"notes": ["By their coarse meshes of k-points, the list's energies can be several meV off.", "The crystal's relaxation began in space group C2/m with 12 atoms in the primitive cell, and ended within 0.03 Å of the higher symmetry of space group R-3m.", "The magnetic order is undecided, since the lowest states are too close to rank with confidence. One of them has opposed spins and no net moment, and the values are for another.", "This is the lowest state found from 14 collinear starts. The list's distances and energies, per V, are from rougher runs with fewer k-points, on the structure relaxed from parallel spins. With the two compared states relaxed and with the full k-points, the best other state lies 2.2 meV per V higher. The list leaves out further states, from +37 up.", "The electrons with a U may settle in several states, and this is the lowest that a search found in this cell.", "The ground state's Fermi level lies about 0.2 eV below a gap of about 2.3 eV, with 1 hole between them for every 12 atoms. It is a half-metal, with its gap in the minority spin.", "The crystal comes out as a metal with its U, which suits insulators: a U favours moments, and an order of charges or orbitals that would open a gap can be missed."]}}